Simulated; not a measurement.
{"formula": "NaLiMnCl4", "space_group": "Imma", "property": "orbital make-up of the electronic states", "method": {"name": "r²SCAN+U (U = 1.7 eV on Mn), with Löwdin's projections of the states", "program": "our DFT code", "known_error": "In our tests on eleven compounds of Cr to Ni, VASP's U, which acts on other orbitals than our DFT code's, gave the d states 1 to 9 points more of the valence edge, in one made the lowest empty state another band's, and moved the d states' centre up by up to 0.4 eV and the anion's p down by up to 0.6 in the five where those were compared, while another choice of orbitals often changes a share by 10 to 60% of itself."}, "notes": ["Our DFT code projects the states on free atoms' orbitals, made orthogonal by Löwdin's method, and our own script averages over energy, so counts and shares are approximate.", "A shell's centre is the mean energy of the middle 80% of its filled states, over all its element's atoms, and its marks are the means around their 10% and 90% points. Its count includes its share of the bonds, so a formally empty shell has one too.", "Energies are from the valence-band top, and states are counted down to −12 eV, or −17 for Cl 3p. A shell may have gaps between its marks, so its centre is a mean and needn't be a level. Weight in a distant band can pull a mark far out, and the centre too.", "The U lowers the filled states of the shell that it acts on and raises the empty ones, so these figures depend on its size.", "The shares of the highest filled and the lowest empty state are means over any states that are degenerate with them. Those within 0.3 eV can differ, since a flatter band nearby can outweigh that state.", "The rest of the states lies in shells that aren't named, such as most elements' outer s, or in no orbital, as between the atoms. Most metals' empty p shells aren't projected on, so their neighbours' counts and shares take in part of that weight.", "The remaining notes are on the crystal's structure and ground state.", "In our tests on five chlorides and bromides, the gap in r²SCAN with a U was up to 1.5 eV too narrow.", "r²SCAN+U can choose the wrong magnetic order, or give one to a crystal that really has none."], "values": {"filled_shells": {"Mn 3d": {"electrons_per_atom": 5.2, "centre_eV": -2.66, "lower_mark_eV": -3.8, "upper_mark_eV": -0.5}, "Cl 3p": {"electrons_per_atom": 5.7, "centre_eV": -2.0, "lower_mark_eV": -3.5, "upper_mark_eV": -0.9}}, "shares_within_0.3_eV_of_the_valence_band_top_percent": {"Cl 3p": 64, "Mn 3d": 34, "the rest": 2}, "shares_within_0.3_eV_of_the_conduction_band_bottom_percent": {"Mn 3d": 91, "Cl 3p": 1, "the rest": 8}, "shares_of_the_highest_filled_state_percent": {"Cl 3p": 65, "Mn 3d": 33, "the rest": 2}, "shares_of_the_lowest_empty_state_percent": {"Mn 3d": 89, "Cl 3p": 1, "the rest": 10}}, "structure": {"cell": {"a": 7.601, "b": 7.638, "c": 10.832}, "sites": [["Na", "4c", 0.25, 0.25, 0.25], ["Li", "4e", 0, 0.25, 0.6396], ["Mn", "4a", 0, 0, 0], ["Cl", "8h", 0, 0.0007, 0.7689], ["Cl", "8i", 0.2338, 0.25, 0.9963]], "relaxed_in": "r²SCAN+U (U = 1.7 eV on Mn)", "starting_structure": "a calculated one from the Alexandria database"}, "ground_state": {"method": "r²SCAN+U", "program": "our DFT code", "energy_above_hull_meV_per_atom": 15, "magnetic_order": "antiferromagnetic"}, "run_times": {"this_property": ["Our DFT code, r²SCAN+U single point with density of states (28 atoms, 48 k-points, 320-point k-mesh for the density of states, spin-polarised): 86 s on 16 vCPUs (Intel Xeon)."]}}